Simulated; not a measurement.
{"defect": "a dangling bond on Si, backed by three C", "passivant": "SH", "place": "0.7 Å into the 4H-SiC from interface 1, the Si face, (0001), of 4H-SiC under nitrided SiO₂", "stack": "nitrided SiO₂ on the polar faces of 4H-SiC", "series": ["one dangling bond's passivants (at H183, a dangling bond on Si, backed by three C) in a stack of nitrided SiO₂ on the polar faces of 4H-SiC, by the passivant"], "model": "The clean cell has 283 atoms and is 11.1 × 11.1 Å in the plane. It repeats 15 Å of 4H-SiC and 12 Å of amorphous SiO₂, with no vacuum. In the plane the 4H-SiC has r²SCAN's lattice constant (a = 3.078 Å). The film is one small, fully bonded network of about 2.3 g/cm³, which stands in for the glass. It has five N atoms near interface 1, but its band edges and permittivity are taken as the pure oxide's. Interface 1 has six Si–O and five Si–N bonds to the film, with one C adatom on three Si. Interface 2 has three C–Si and three C–O bonds to the film, with eight threefold N atoms in place of C. The cell is one of 48 networks that were annealed by switching bonds under a model of springs, with three H atoms on chosen sorts of site. The learned potential PET-MAD relaxed the lowest, and r²SCAN chose among eight for a low energy, a clean gap, a small field in the channel and a usual density. The cell was aged until 47 anneals and pushes with PET-MAD proposed nothing that r²SCAN put 0.01 eV lower. r²SCAN then relaxed its atoms and its period. A real interface has many local structures, and this is only one.", "method": "Plane-wave PAW DFT in our DFT code, with waves that fade out about a cutoff of 510 eV and end at 561, the one k-point (¼, ¼, ¼) and 0.01 eV of Gaussian smearing. The meta-GGA r²SCAN and the screened hybrid HSE06 each relaxed all the atoms, at a fixed lattice. The learned potential PET-MAD, which knows no charge, relaxed 12 starts of the bare defect and 48 with the passivant, and proposed their forms. Rough neutral single points, and then the relaxed states' orbitals, suggested which charges could be stable with the Fermi level between about -1.6 and 4.7 eV on HSE06's scale below. No charge past ±4 was tried, nor past ±2 in a cell that differs from the clean one only by an O atom or an added H. r²SCAN relaxed the likeliest forms, and any that were built by rule, with the charge +1, 0 or −1 when bare and +2, +1 or 0 with the passivant. In each charge that the passivated one held, it also relaxed any new form among the lowest two that another learned potential found from those forms and 32 or more distortions. For the passivated defect that search had two rounds, whose starts and forms are counted together, repeats included. The second had more and other distortions, and handed up to twice as many forms to r²SCAN. HSE06 relaxed the lowest of them, and further starts. Each charge's lowest state was then solved again with a free spin and a search for lower electronic states. A charge counts only if it stays at the defect, and its periodic images are removed by this study's own solution of Komsa and Pasquarello's model for layered dielectrics. The single points are only of the charges that HSE06 holds. So small a cell can't show a shallow level. A layer's band edges are calculated apart, in the same functional on a k-mesh, and lined up by the potential at its inner atoms. They are the bulk material's, and lack a thin layer's confinement, though a monolayer's are those of the lone sheet. A crystal's have r²SCAN's shift from spin–orbit coupling, which nothing else has, and a glass's lie in the tails of its bands. No energy has vibrations or temperature.", "known_errors": "Against 10 measured activation energies of H₂'s reaction with dangling bonds and of the H's loss, with zero-point terms, HSE06 was 0.35 eV off on average (16% of their size). That missed our marks, but beat predicting no change between like cases. The others' mean misses were: HISS 0.36 eV (17%), r²SCAN 0.39 eV (18%). At the Si and Ge of a channel, its barriers counted from H₂ in the gas were on average 0.33 eV too low (21%), and its energies to free an H atom 0.48 eV too high (18%). Some of the measured barriers count from H₂ dissolved in the oxide, which could move that first error by 0.1 eV (6%) either way. Those are all in Si, SiGe, SiC or SiO₂, and no other material's, passivant's or step's energy was checked. r²SCAN's anharmonic X–H stretches were on average 2.6% from 12 measured ones, some of them on free surfaces. That failed our check, as it did no better between like cases than predicting no change. Against 10 measured levels of dangling bonds at Si and SiC under SiO₂, HSE06 was 0.58 eV off on average (28% of the gap). That failed our check, as it did no better between like cases than predicting no change. On Si its +1/0 levels were on average 0.31 eV too low (28%), and its 0/−1 levels 0.13 eV too high (12%). On SiC those of a C adatom over a second-layer C, which may not be the measured centre, were 2.01 eV too high (62%). On the hollow site, which was tried afterwards, its +1/0 level was 0.43 eV too low (13%), and its 0/−1 level 0.92 eV too high (28%). Against 46 measured levels of main-group defects in bulk crystals, placed in the middle of such stacks' channels, HSE06 gave a value for 43, and was 0.13 eV off on average (7% of the gap). That missed our marks, but beat predicting no change between like cases. Against 24 measured levels of transition metals placed likewise, HSE06 was 0.18 eV off on average (13% of the gap). That passed our check. Against 9 measured levels in insulators, which are less surely assigned, HSE06 gave a value for 7, and was 0.54 eV off on average (8% of the insulator's calculated gap), mostly too low. That missed our marks, but beat predicting no change between like cases. Against 36 measured valence offsets at insulators, HSE06 was 0.73 eV off on average (36% of their size), mostly too low. That missed our marks, but beat predicting no change between like cases. HSE06's isotropic hyperfine couplings were a median of 22% from 9 measured ones. That missed our marks, but beat predicting no change between like cases. A 4×4 k-mesh moved r²SCAN's formation energies of seven defects by up to 0.03 eV (about 1%) in a stack on Si that is 12 Å wide, and a Si vacancy's by 0.18 eV (about 5%) in one of 11 Å. The search for forms had one round unless the method says two, and it can miss a lower one, above all in a glass. After one round, a harder search put some charge over 0.1 eV lower in r²SCAN in 18 of 70 random defects, by 0.55 eV on average (19% of those formation energies) and up to 1.3. After two, a third round did so in 8 of 50 others, by 0.47 eV on average (23% of those formation energies) and up to 1.0. A state with fewer than two unpaired electrons had our DFT code's light search for lower electronic states, and its standard one lowered none of 180 such states. In 139 defects, VASP's r²SCAN levels on the same structures differed by 0.02 eV on average (0.8% of the first layer's HSE06 gap). In 73 cases drawn at random, a wider search from another seed found a passivated form over 0.1 eV lower in r²SCAN for 21, by up to 3.44 eV (74% of its binding energy). In 69 cases, VASP's r²SCAN binding energy on the same structures differed by 0.03 eV on average (0.5%).", "notes": ["The stack was built round an H atom at this site, so a larger passivant may have less room than one that was there as the insulator grew.", "In each charge the search preferred forms in which the passivant stays as a cap on that atom. One with other bonds can be lower.", "With the passivant: None of the other charges that were tried gave HSE06 a deep level in that range. This cell can't show a shallow level.", "With the passivant: The defect may have further levels in its own layer's wider gap, since a charge whose orbital lies in the bands of 4H-SiC can't be kept on it here.", "With the passivant: In charge 0 it lies 0.7 Å into the amorphous SiO₂ from interface 1, the Si face, (0001), of 4H-SiC under nitrided SiO₂."], "conventions": "Edges, levels and orbitals count from each functional's own valence edge of 4H-SiC, where that layer comes nearest to the bare defect. A built-in field makes that edge vary with depth, which moves any energy that changes the charge. A binding energy is what it takes to remove the passivant, and a reaction energy is negative where passivation gives energy off. A solid element has its r²SCAN structure, a dense k-mesh, and no spin unless it's Cr, Mn, Fe, Co or Ni. An energy at an edge or at mid-gap has the Fermi level there in 4H-SiC, and each defect in its lowest held charge. Atoms keep their numbers in the clean stack, added ones follow those, and z runs across the layers. Each near atom is at its periodic image nearest the defect, so a bond may cross the cell's edge. An IAO charge is an atom's charge in our DFT code's intrinsic atomic orbitals.", "band_edges_eV": {"HSE06": {"4H-SiC": {"valence": 0.0, "conduction": 3.13}, "amorphous SiO₂": {"valence": -2.55, "conduction": 4.92}}, "HISS": {"4H-SiC": {"valence": 0.0, "conduction": 3.67}, "amorphous SiO₂": {"valence": -2.93, "conduction": 5.61}}, "TASK": {"4H-SiC": {"valence": 0.0, "conduction": 2.96}, "amorphous SiO₂": {"valence": -2.38, "conduction": 6.11}}, "r²SCAN": {"4H-SiC": {"valence": 0.0, "conduction": 2.6}, "amorphous SiO₂": {"valence": -2.12, "conduction": 4.25}}, "G₀W₀ from HSE06, in the bulk crystal, on HSE06's scale, with no like correction to the defect's levels": {"known_error": "G₀W₀'s edges aren't shown to be better than the hybrids'. It has no vertex terms or vibrations, its gap of Si is 1.41 eV, or 26% over the 1.12 measured at room temperature, and a start from r²SCAN made seven crystals' gaps 6 to 15% narrower.", "4H-SiC": {"valence": -0.68, "conduction": 3.01}}}, "binding_energy_eV": {"against a free SH radical": {"with both in charge 0": {"HSE06": 3.14, "HISS": 3.23, "r²SCAN": 3.3}, "at the valence edge": {"HSE06": 1.6, "HISS": 1.42, "r²SCAN": 2.23}, "at mid-gap": {"HSE06": 3.14, "HISS": 3.23, "r²SCAN": 3.3}, "at the conduction edge": {"HSE06": 2.84, "HISS": 2.87, "r²SCAN": 3.14}}}, "reaction_energy_at_mid-gap_eV": {"exchanging atoms with orthorhombic S₈ and H₂ molecules": {"HSE06": -1.79, "HISS": -2.0, "r²SCAN": -1.86}, "from H₂S, giving off 1/2 H₂": {"HSE06": -1.37, "HISS": -1.5, "r²SCAN": -1.58}}, "effect on the gap of 4H-SiC": {"bare, it has a deep level in the gap; with the passivant, it is neutral across the gap": ["HSE06", "HISS", "r²SCAN"]}, "lowest_held_charges_as_the_Fermi_level_rises_through_that_gap": {"bare": {"HSE06": ["+1", "0", "−1"], "HISS": ["+1", "0", "−1"], "TASK": ["+1", "0", "−1"], "r²SCAN": ["+1", "0", "−1"]}, "passivated": {"HSE06": ["0"], "HISS": ["0"], "r²SCAN": ["0"]}}, "charge_transition_levels_eV": {"bare": {"+1/0": {"HSE06": 1.54, "HISS": 1.82, "TASK": 1.16, "r²SCAN": 1.07}, "0/−1": {"HSE06": 2.83, "HISS": 3.31, "TASK": 2.61, "r²SCAN": 2.44}}, "passivated": "No deep level was found."}, "agreement_of_the_functionals": {"spread_of_the_binding_energy_at_mid-gap": "0.16 eV, or 5% of HSE06's binding energy", "all_give_the_reaction_with_the_elements_one_sign": true, "all_give_one_effect_on_the_gap": true}, "bare_at_mid-gap_in_HSE06": [{"charge": "0", "net_spin_moment_mu_B": 1, "atoms": [{"atom": "Si177", "bonds_angstrom": {"C163": 1.895, "C161": 1.901, "C164": 1.902}, "bond_angles_degrees": [109.5, 110.6, 111.8], "iao_charge": 0.75, "iao_charge_in_the_clean_stack": 0.9}], "largest_move_of_a_host_atom_angstrom": {"within 5 Å": 0.02, "beyond": 0.01}, "hirshfeld_spins": {"Si177": 0.59}, "hyperfine_couplings_MHz": [{"atom": "Si177", "isotope": "Si-29", "isotropic": -592.8, "principal_values": [-737.1, -521.0, -520.4]}, {"atom": "C161", "isotope": "C-13", "isotropic": 28.4, "principal_values": [23.0, 23.3, 39.0]}, {"atom": "Si146", "isotope": "Si-29", "isotropic": -29.5, "principal_values": [-34.9, -27.2, -26.3]}, {"atom": "Si149", "isotope": "Si-29", "isotropic": -29.6, "principal_values": [-34.9, -27.3, -26.6]}], "localised_orbitals": [{"eV": 0.98, "spin": "up", "filling": 1.0, "share_on_the_near_atoms": 0.86, "largest_shares": {"Si177": 0.51, "C161": 0.08}}, {"eV": 3.31, "spin": "down", "filling": 0.0, "share_on_the_near_atoms": 0.78, "largest_shares": {"Si177": 0.43}}], "included_correction_for_periodic_images_eV": 0.0}], "passivated_in_HSE06": [{"charge": "0", "net_spin_moment_mu_B": 0, "atoms": [{"atom": "S284", "bonds_angstrom": {"H285": 1.341, "Si177": 2.121}, "bond_angles_degrees": [94.3], "iao_charge": -0.28}, {"atom": "H285", "bonds_angstrom": {"S284": 1.341}, "iao_charge": 0.14}, {"atom": "Si177", "bonds_angstrom": {"C161": 1.891, "C163": 1.896, "C164": 1.897, "S284": 2.121}, "bond_angles_degrees": [105.3, 108.2, 108.6, 110.2, 112.0, 112.4], "iao_charge": 0.97, "iao_charge_in_the_clean_stack": 0.9}], "new_bonds_angstrom": {"Si177–S284": 2.12, "S284–H285": 1.34}, "largest_move_of_a_host_atom_angstrom": {"within 5 Å": 0.21, "beyond": 0.07}, "localised_orbitals": [{"eV": -0.38, "spin": "both", "filling": 1.0, "share_on_the_near_atoms": 0.43, "largest_shares": {"S284": 0.29, "N188": 0.06}}], "included_correction_for_periodic_images_eV": 0.0, "near_atoms_angstrom": {"S284": [0.42, -0.01, 0.69], "H285": [-0.92, 0.07, 0.74], "Si177": [0.49, -0.07, -1.43], "C161": [-1.23, -0.62, -1.97], "O255": [-2.73, 0.62, 0.15], "C164": [0.93, 1.67, -2.06], "Si174": [-2.52, 0.65, -1.47], "C163": [1.8, -1.28, -2.06], "O241": [-1.66, -2.69, 0.32], "Si173": [-1.64, -2.39, -1.32], "Si169": [-0.36, 2.91, -1.44], "N186": [3.32, -0.6, 0.31], "O263": [-0.15, -0.74, 3.4], "Si176": [1.48, -3.02, -1.45], "O226": [2.15, -1.74, 2.45], "Si180": [2.62, 2.22, -1.45], "Si179": [3.49, -0.77, -1.41], "Si146": [-1.2, -0.59, -3.89], "O238": [-3.59, 0.12, 2.42], "Si149": [0.94, 1.66, -3.94], "Si148": [1.8, -1.3, -3.94]}}], "hydrogen's_vibrations_in_r²SCAN": {"charge": "0", "stretches_with_only_that_bond's_atoms_moving_per_cm": [{"bond": "S284–H285", "length_angstrom": 1.343, "with_H": {"harmonic": 2650, "anharmonic_fundamental": 2534}, "with_D": {"harmonic": 1903, "anharmonic_fundamental": 1843}}]}, "higher_forms_with_the_passivant": {"charge 0": {"r²SCAN": [{"eV_higher": 0.06, "net_spin_moment_mu_B": 0, "new_bonds_angstrom": {"Si177–S284": 2.12, "S284–H285": 1.34}}]}}, "charges_tried_and_not_held_with_the_passivant": {"HSE06": {"+1": "a hole lay in the stack's own filled states, wholly or in part"}, "r²SCAN": {"+2": "a hole lay in the stack's own filled states, wholly or in part", "+1": "a hole lay in the stack's own filled states, wholly or in part"}}, "binding_energy_in_a_second_code_eV": {"about": "r²SCAN single points on the same structures, against a free SH radical, with both cells in charge 0 and no correction for their images.", "VASP 6.6.1": 3.3, "our DFT code": 3.3}, "run_times": ["r²SCAN relaxation in our DFT code, 5 runs (282 to 283 atoms): 42 to 131 s each on 16 vCPUs (AMD EPYC).", "search of the defect's forms with the learned potential PET-MAD, 3 runs (282 to 284 atoms): 247 to 378 s each on 16 vCPUs (AMD EPYC, Intel Xeon).", "r²SCAN single point with a search for lower states in our DFT code, 4 runs (282 to 283 atoms): 96 to 151 s each on 16 vCPUs (AMD EPYC).", "r²SCAN rough single points on the proposed forms in our DFT code, 6 runs (282 to 284 atoms): 16 to 169 s each on 16 vCPUs (AMD EPYC, AMD EPYC 9755, Intel Xeon 6975P-C).", "HSE06 relaxation in our DFT code (283 atoms): 272 s on 16 vCPUs (AMD EPYC).", "HSE06 single point with a search for lower states in our DFT code, 2 runs (283 to 284 atoms): 32 to 34 s each on one H100.", "HSE06 relaxation in our DFT code, 3 runs (282 atoms): 15 to 24 s each on one H200.", "HSE06 single point with a search for lower states in our DFT code, 3 runs (282 atoms): 29 to 41 s each on one H200.", "HISS single point with a search for lower states in our DFT code, 4 runs (282 to 283 atoms): 46 to 56 s each on one H200.", "TASK single point with a search for lower states in our DFT code, 4 runs (282 to 283 atoms): 86 to 167 s each on 16 vCPUs (AMD EPYC).", "r²SCAN relaxation in our DFT code, 10 runs (284 atoms): 12 to 22 s each on one H100.", "relaxations with a learned potential, and not DFT, 2 runs (284 atoms): 6 to 7 s each on one shared H100.", "r²SCAN single point with a search for lower states in our DFT code (284 atoms): 14 s on one H100.", "HSE06 relaxation in our DFT code, 2 runs (284 atoms): 14 to 40 s each on one H100.", "HISS single point with a search for lower states in our DFT code (284 atoms): 47 s on one H100.", "r²SCAN displacements of hydrogen in our DFT code (284 atoms): 323 s on 16 vCPUs (AMD EPYC 9755)."]}